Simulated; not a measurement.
{"formula": "AgRhSnS4", "space_group": "Imma", "property": "large polarons", "method": {"name": "r²SCAN, by Fröhlich's model and Feynman's solution of it, from the band masses, the Born charges and the vibrations at Γ", "program": "dft", "known_error": "In our tests on six simple semiconductors and halides, the electrons' coupling lay within 20% of the value that follows from measurements in five (listed by Devreese, arXiv:cond-mat/0004497) and was half of it in CuCl (whose measured phonon we took from memory), and holes, edges of d or f bands and compounds of Pb, Bi or Po weren't tested."}, "notes": ["Spin–orbit coupling is left out. Where an edge is made of the levels of Sn, other than s levels, it can change that carrier's mass severalfold, and the other values change with the mass.", "Masses are in electron masses, at the polar phonons' energy from each band edge, and α is the Fröhlich coupling. The model leaves out short-range forces, which can trap a carrier whatever its α.", "Here k is in the reciprocal vectors of the cell that is given.", "The remaining notes are on the crystal's structure and ground state.", "r²SCAN puts Cu's and Ag's filled d levels too high, so such a compound's gap is typically 0.6 to 1.1 eV too narrow, and can close."], "caution": "Some of these results are doubtful; see the notes after them.", "values": {"electron_frohlich_coupling": 0.346, "electron_polaron_binding_meV": 8.6, "electron_polaron_mass_m_e": 0.37, "hole_frohlich_coupling": 0.624, "hole_polaron_binding_meV": 16, "hole_polaron_mass_m_e": 1.0, "mean_longitudinal_polar_phonon_meV": 25}, "structure": {"cell": {"a": 7.308, "b": 7.472, "c": 10.41}, "sites": [["Ag", "4e", 0, 0.25, 0.6405], ["Rh", "4c", 0.25, 0.25, 0.25], ["Sn", "4a", 0, 0, 0], ["S", "8h", 0, 0.041, 0.2434], ["S", "8i", 0.242, 0.25, 0.0204]], "relaxed_in": "r²SCAN", "starting_structure": "a guess, made by putting other elements into another crystal's structure, and relaxing or resizing it with learned potentials"}, "ground_state": {"method": "r²SCAN", "program": "dft", "energy_above_hull_meV_per_atom": 0, "magnetic_order": "none"}, "notes_on_the_results": {"notes": ["ε∞ is 9.88 and ε₀ is 13.1, and 1/ε∞ − 1/ε₀, as a mean over directions, is 0.0247. The longitudinal polar modes that screen most lie between 11 and 41 meV. One mean stands for them only roughly.", "Electrons, at the zone-boundary point k = (0, 0, 1): the conductivity mass is 0.35, and α uses ⟨√m⟩² = 0.35. Summed over the polar modes, α is 0.35, and with a mean phonon of 25 meV the length √(ħ/2mω) is 20.8 Å. The polaron is bound by 8.6 meV, and its mass is 0.37. Another valley at a point near k = (0.43, 0.53, 0), 0.10 eV further from the gap, is left out.", "Holes, at a point near k = (0, 0, 0.23): the conductivity mass is 0.87, and α uses ⟨√m⟩² = 1.0. Summed over the polar modes, α is 0.62, and with a mean phonon of 25 meV the length √(ħ/2mω) is 12.3 Å. The polaron is bound by 15.6 meV, and its mass is 1.0. With the band's anisotropy, the coupling adds to the polaron's mass, to first order, as α = 0.78 would in a round band. By direction and band, the masses run from about 0.35 to 3.2 or more, so one mass stands for them only roughly.", "Each band within 0.12 eV of an edge is calculated out to 0.4 Å⁻¹ from it, and interpolated smoothly between the calculated directions. The conductivity mass is from the carriers' mean squared speed in those bands, by Boltzmann's weights. Their kT is set to two fifths of the phonons' energy, so that a parabolic band's current would be carried at that energy.", "For the coupling and the range of masses, a band is taken as a parabola in each direction, which understates α and the polaron's mass where it flattens further out. Where it doesn't reach the phonons' energy, the parabola is fitted where it comes nearest to that, and is rough. In the coupling, a split-off band counts by its Boltzmann factor at 300 K, or is left out if it's over 0.04 eV away and flat in some direction. A polaron's mass is the conductivity mass times the factor that Feynman's whole solution gives for the ellipsoid that best fits its band.", "With so narrow a calculated gap, ε∞ and a light band's mass can be far off, and the polarons' values with them."]}, "run_times": {"this_property": ["r²SCAN DFPT Γ-point phonons, permittivity and Born charges with their ground state (14 atoms, 72 k-points, further k-points of its own for the field's response): 91 s on 16 vCPUs (AMD EPYC).", "r²SCAN single point with band energies, 2 runs (14 atoms, 45 k-points): 8 s (bands at 56 k-points) and 10 s (bands at 106 k-points) on 16 vCPUs (AMD EPYC).", "r²SCAN single point with band energies, 5 runs (14 atoms, 45 k-points): from 9 s (bands at 1 k-point) to 12 s (bands at 15 k-points) on 4 vCPUs (AMD EPYC), summing to 53 s.", "Together these used 33 vCPU-minutes."]}}